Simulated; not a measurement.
{"formula": "Ba3Cu2Ag4", "space_group": "C2/m", "property": "surface energy and work function", "of": {"face": "(0 0 1)", "termination": "Ag, with Ba at 0.41 Å beneath it as cut"}, "method": {"name": "r²SCAN on a slab", "program": "dft", "known_error": "In our r²SCAN tests, work functions were 0.2 eV too low on average and up to 0.7 (37 faces of 16 crystals), and five elements' mean surface energies within 21% of measurement; compounds' are untested."}, "notes": ["The surface stress is rough: in our test on one face of a metal, it went from 0.8 to 1.9 N/m with the mesh and the thickness.", "The cut breaks 14.2 Ba–Ag (3.52 Å), 7.1 Ba–Cu (3.46 Å) and 3.6 Ag–Ag (2.86 Å) bonds per nm², for the two new faces together.", "The slab is bare and stoichiometric. A learned potential (PET-OMat) chose its cut and starting positions, from which r²SCAN relaxed it. A reconstruction may have been missed, and no other thickness was tried."], "values": {"surface_energy_J_per_m2": 0.53, "work_function_eV": 2.71, "tensile_surface_stress_averaged_over_directions_N_per_m": 0.3, "outer_atoms_move_out_from_slab_middle_A": {"Ag": -0.17}}, "structure": {"cell": {"a": 12.029, "b": 4.682, "c": 9.261, "beta": 103.94}, "sites": [["Ba", "2a", 0, 0, 0], ["Ba", "4i", 0.3328, 0, 0.3364], ["Cu", "4i", 0.3913, 0, 0.7207], ["Ag", "4i", 0.0576, 0, 0.3819], ["Ag", "4i", 0.282, 0, 0.9351]], "relaxed_in": "r²SCAN", "starting_structure": "a calculated one from the Alexandria database", "slab": {"atoms": 18, "thickness_A": 18.0, "surface_cell": {"a": 4.68, "b": 6.45, "gamma": 111.3}}}, "ground_state": {"method": "r²SCAN", "program": "dft", "energy_above_hull_meV_per_atom": 36, "magnetic_order": "none"}, "run_times": {"this_property": ["The learned potential PET-OMat, first guess at the structure, which DFT may not use (9 atoms): 7 s on 4 vCPUs (AMD EPYC).", "The learned potential PET-OMat, screening and relaxations of candidate slabs, 3 runs (at most 112 atoms): from 32 s (1 face) to 4.8 min (16 faces) on 16 vCPUs, summing to 6.0 min.", "r²SCAN relaxation in a fixed cell, 4 runs (cell with vacuum, 4 steps): from 47 s (18 atoms, 64 k-points) to 2.0 min (54 atoms, 16 k-points) on 16 vCPUs (Intel Xeon), summing to 5.7 min.", "r²SCAN single point, 8 runs: from 36 s (9 atoms, 864 k-points) to 1.9 min (54 atoms, 36 k-points, cell with vacuum) on 16 vCPUs (Intel Xeon), summing to 10 min.", "Together these used 5.9 vCPU-hours.", "These runs were for 4 cuts of its faces together."]}}